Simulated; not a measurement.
{"formula": "Sr2PtSnO6", "space_group": "P2_1/c", "property": "relaxed structure and formation energy", "method": {"name": "r²SCAN", "program": "our DFT code", "known_error": "On oxides and halides in our tests, it missed measured formation enthalpies by 0.07 eV per atom and volumes by 1% on average. Its competing phases and elements may have used any of our builds. Put on one zero, their energies agreed within 0.13 meV per atom in nine of ten, but about one magnetic run in fifty ended in another state."}, "notes": ["A learned potential took the relaxation's first steps, and DFT finished it. No distortion of lower symmetry was looked for, except any that an order of spins or orbitals brings, so the crystal may be unstable against one.", "The values with spin–orbit coupling rest on a further run, with no atom moved. All the others leave it out. In our tests on six compounds, our DFT code and VASP differed by 0.01 eV per atom on average in the coupling's effect on the formation energy.", "The hull is built from a list of measured and predicted phases of these elements, in the same method. Most of those were relaxed by a learned potential and then loosely by DFT, which in a few left the potential's cell as it was.", "In our tests the cohesive energies of 22 transition metals missed by 0.4 eV per atom on average, and a compound carries its elements' errors in proportion.", "A label such as O1 counts that element's sites, in the structure's order.", "Through its 9 O, Sr shares faces with 1 Pt and 1 Sn, edges with 6 Sr, 3 Pt and 3 Sn, and corners with 6 Sr. Through its 6 O, Pt shares faces with 2 Sr, edges with 6 Sr, and corners with 6 Sn. Through its 6 O, Sn shares faces with 2 Sr, edges with 6 Sr, and corners with 6 Pt.", "The formation energy is relative to fcc Sr (ferromagnetic in r²SCAN, unlike the real metal; the moments lower that metal by about 8 meV per Sr atom), fcc Pt, grey Sn and O₂ molecules.", "Our list of phases has no other structure of this formula, so none was compared.", "In our tests on compounds of Rh, Ir, Pd, Pt or Au with oxygen or a halogen, the gap in r²SCAN was typically 30 to 50% narrower than HSE06's, which may itself be too wide."], "values": {"formation_energy_eV_per_atom": -2.07, "energy_above_hull_meV_per_atom": 31, "cohesive_energy_eV_per_atom": 5.03, "band_gap_eV": 1.17, "gap_is_direct": true, "least_direct_gap_eV": 1.17, "density_g_per_cm3": 7.57, "volume_Å3_per_atom": 12.84, "magnetic_order": "none", "formation_energy_with_spin_orbit_eV_per_atom": -2.081, "band_gap_with_spin_orbit_eV": 1.09, "least_direct_gap_with_spin_orbit_eV": 1.09, "dimensions_of_bonding": 3, "is_polar": false, "nearest_neighbours_Å": {"Pt–O": 2.03, "Sn–O": 2.05, "Sr–O": 2.47}, "neighbours": {"Sr": "9 O at 2.47 to 3.11 Å [1 more O at 3.22 Å]", "Pt": "6 O at 2.03 Å [PtO₆ octahedron]", "Sn": "6 O (2 at 2.05 and 4 at 2.06 Å) [SnO₆ octahedron]", "O1": "1 Pt at 2.03 Å, 1 Sn at 2.06 Å (Pt–O–Sn 157°) and 3 Sr (1 at 2.49, 1 at 2.73 and 1 at 2.81 Å)", "O2": "1 Pt at 2.03 Å, 1 Sn at 2.06 Å (Pt–O–Sn 157°) and 3 Sr (1 at 2.50, 1 at 2.72 and 1 at 2.83 Å)", "O3": "1 Pt at 2.03 Å, 1 Sn at 2.05 Å (Pt–O–Sn 156°) and 3 Sr (1 at 2.47, 1 at 2.62 and 1 at 3.11 Å)"}, "shortest_distances_of_other_pairs_Å": {"Sr–Pt": 3.31, "Sr–Sn": 3.32, "Sr–Sr": 3.96, "Pt–Sn": 4.0}, "lowest_mixture_of_other_formulas": [{"formula": "SrPtO3", "space_group": "Cmcm", "share_of_atoms": 0.5, "formation_energy_eV_per_atom": -1.721, "structure_is_by_analogy": true}, {"formula": "SrSnO3", "space_group": "Pnma", "share_of_atoms": 0.5, "formation_energy_eV_per_atom": -2.482, "structure_is_from": "the Materials Project"}], "energy_above_that_mixture_meV_per_atom": 31}, "structure": {"cell": {"a": 5.677, "b": 5.655, "c": 9.794, "beta": 125.27}, "sites": [["Sr", "4e", 0.2429, 0.0323, 0.7491], ["Pt", "2a", 0, 0, 0], ["Sn", "2d", 0.5, 0, 0.5], ["O", "4e", 0.1748, 0.2162, 0.462], ["O", "4e", 0.2453, 0.7132, 0.4616], ["O", "4e", 0.3209, 0.0115, 0.2483]], "relaxed_in": "r²SCAN", "before_relaxation": {"source": "a calculated one from the Alexandria database", "space_group": "P2_1/c", "cell": {"a": 5.74, "b": 5.753, "c": 9.906, "beta": 125.17}, "sites": [["Sr", "4e", 0.2411, 0.0388, 0.7492], ["Pt", "2a", 0, 0, 0], ["Sn", "2d", 0.5, 0, 0.5], ["O", "4e", 0.1663, 0.2127, 0.4584], ["O", "4e", 0.245, 0.7097, 0.4578], ["O", "4e", 0.3274, 0.0173, 0.2479]]}}, "notes_on_the_results": {"notes": ["No moments survive from a start with parallel spins.", "The band gap is direct, at the zone-boundary point k = (0.5, 0.5, −0.5). The conduction bands are as low at Γ, to within 0.01 eV. Here k is in the reciprocal axes of the conventional cell."]}, "run_times": {"relaxation_and_ground_state": ["The learned potential PET-MAD, first guess at the structure, which DFT may not use (20 atoms): 10 s on 4 vCPUs (AMD EPYC).", "Our DFT code, r²SCAN single point, 2 runs (20 atoms): 13 s (24 k-points) and 24 s (36 k-points, spin-polarised) on 4 vCPUs (AMD EPYC).", "Our DFT code, r²SCAN single point (20 atoms, 150 k-points): 10 s on 16 vCPUs (AMD EPYC).", "Our DFT code, r²SCAN relaxation (20 atoms, 36 k-points, 5 steps): 9 s on 16 vCPUs (AMD EPYC).", "Our DFT code, r²SCAN single point with band energies (20 atoms, 36 k-points, bands at 96 k-points): 13 s on 16 vCPUs (AMD EPYC).", "Our DFT code, r²SCAN single point with band energies, 2 runs (20 atoms, 36 k-points): 15 s (bands at 10 k-points) and 20 s (bands at 22 k-points) on 4 vCPUs (AMD EPYC).", "Our DFT code, r²SCAN+SOC single point with band energies (20 atoms, 24 k-points, bands at 11 k-points): 17 s on 16 vCPUs (AMD EPYC).", "Together these used 19 vCPU-minutes."]}}